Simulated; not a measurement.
{"material": "amorphous Ta₀.₇Al₀.₃O₂.₂ on GaN", "family": "amorphous insulators on GaN and silicon carbide", "design": {"channel": "GaN", "host": "Ta", "guest": "Al", "share": 0.3, "nitrogen": 0}, "what": "one periodic stack of amorphous Ta₀.₇Al₀.₃O₂.₂ and GaN(0001), with two interfaces", "formula": "Al10Ga120Ta24H18N120O84", "method": "Quenched from the melt with the learned potential PET-MAD, and partly relaxed in r²SCAN with the channel's inner planes held. The barriers use this stack's line-up, HSE06 edges for the channel, and dielectric-dependent PBE0 edges for the vibrating glass. The channel is two mirrored halves, whose backs are capped with hydrogen and face each other across a gap.", "check_against_measurements": {"summary": "Barriers for holes were compared with 18 photoemission values from three groups, mostly of simple oxides on GaN. A change of insulator within one group's values was 0.63 eV off, against 1.03 eV for predicting no change, but among the metal oxides alone it was hardly better than predicting no change. Barriers for electrons failed the same check (1.6 eV off, no better than no change), and oxynitrides, the interface's own dipole and the other properties are unchecked.", "properties": {"barrier for holes": {"bar": "missed, with an error in a change of 0.63 eV, where 0.5 was allowed and predicting no change gives 1.03", "least_change_taken_as_resolved": "0.65 eV"}}, "failed": {"barrier for electrons": "an error in a change of 1.63 eV, against a bar of 0.50 and 1.60 for predicting no change"}}, "known_limit": "Against 12 measured cases on GaN and SiC, ten of this method's conduction edges were within about 0.8 eV, as often high as low. MgO's was about 3 eV too low, and that of an oxide of Al and Ti 1.5 eV too high. So a change in the barrier for electrons between insulators was no better than predicting none.", "caveats": ["By our own rule, a cell is partly crystallised if its cations' strongest Bragg peak is over half a perfect crystal's. Glassy ones have 0.15 to 0.4 of it, and some lie between.", "The hybrid's gaps of these glasses can miss those of real films by about 2 eV either way. Silica's is 9.9 eV against a measured 8.9 (Afanas'ev and Stesmans, 2000), and MgO's barriers on GaN are 2.3 eV for holes and 0.1 for electrons, against a measured 1.2 and 2.8 (Supardan and colleagues, 2019)."], "against_photoemission": "This very pair wasn't compared. In the check's Ta₂O₅ on GaN, the insulator's conduction edge over the channel's valence edge is 0.78 eV above one group's measured value, and the barrier for holes is 0.44 eV above one group's measured value. This design may miss by another amount.", "quench_ps": 13.8, "partly_crystallised": false, "strongest_bragg_peak_of_the_cations": 0.248, "barriers_ev": {"electrons": 1.448, "holes": 1.484}, "r2scan_gap_at_one_k_point_ev": 2.1, "largest_force_left_ev_angstrom": 0.329, "structure_from_learned_potential": {"lattice_angstrom": [[9.567, 5.524, 0.0], [-9.567, 5.524, 0.0], [0.0, 0.0, 46.348]], "sites_fractional": [["Ga", 0.9967, 0.4963, 0.6055], ["Ga", 0.1852, 0.8409, 0.6048], ["Ga", 0.0067, 0.0076, 0.6068], ["Ga", 0.1649, 0.3363, 0.6043], ["Ga", 0.3373, 0.6674, 0.6051], ["Ga", 0.3353, 0.1724, 0.6025], ["Ga", 0.4993, 0.4988, 0.6017], ["Ga", 0.6729, 0.8431, 0.6061], ["Ga", 0.4828, 0.9907, 0.6038], ["Ga", 0.6634, 0.3312, 0.6047], ["Ga", 0.8265, 0.6692, 0.6073], ["Ga", 0.8371, 0.1696, 0.6054], ["N", 0.1661, 0.6639, 0.5924], ["N", 0.3327, 0.0089, 0.5875], ["N", 0.1663, 0.1709, 0.591], ["N", 0.3325, 0.5013, 0.5905], ["N", 0.5036, 0.8343, 0.5917], ["N", 0.5022, 0.3342, 0.5892], ["N", 0.6657, 0.6725, 0.5911], ["N", 0.8397, 0.0027, 0.5914], ["N", 0.6614, 0.1606, 0.5936], ["N", 0.8312, 0.5039, 0.593], ["N", 0.0052, 0.8344, 0.5961], ["N", 0.9992, 0.3341, 0.5898], ["Ga", 0.1663, 0.6656, 0.5497], ["Ga", 0.3334, 0.001, 0.5473], ["Ga", 0.166, 0.1671, 0.5491], ["Ga", 0.3326, 0.5, 0.5488], ["Ga", 0.501, 0.8331, 0.5493], ["Ga", 0.5002, 0.3328, 0.5481], ["Ga", 0.667, 0.6682, 0.5491], ["Ga", 0.8344, 0.0004, 0.5496], ["Ga", 0.6661, 0.1657, 0.55], ["Ga", 0.8333, 0.5009, 0.55], ["Ga", 0.0008, 0.8337, 0.5506], ["Ga", 0.0, 0.3333, 0.5488], ["N", 0.0, 0.5, 0.5355], ["N", 0.1667, 0.8333, 0.5355], ["N", 0.0, 0.0, 0.5355], ["N", 0.1667, 0.3333, 0.5355], ["N", 0.3333, 0.6667, 0.5355], ["N", 0.3333, 0.1667, 0.5355], ["N", 0.5, 0.5, 0.5355], ["N", 0.6667, 0.8333, 0.5355], ["N", 0.5, 0.0, 0.5355], ["N", 0.6667, 0.3333, 0.5355], ["N", 0.8333, 0.6667, 0.5355], ["N", 0.8333, 0.1667, 0.5355], ["Ga", 0.0, 0.5, 0.4933], ["Ga", 0.1667, 0.8333, 0.4933], ["Ga", 0.0, 0.0, 0.4933], ["Ga", 0.1667, 0.3333, 0.4933], ["Ga", 0.3333, 0.6667, 0.4933], ["Ga", 0.3333, 0.1667, 0.4933], ["Ga", 0.5, 0.5, 0.4933], ["Ga", 0.6667, 0.8333, 0.4933], ["Ga", 0.5, 0.0, 0.4933], ["Ga", 0.6667, 0.3333, 0.4933], ["Ga", 0.8333, 0.6667, 0.4933], ["Ga", 0.8333, 0.1667, 0.4933], ["N", 0.1667, 0.6667, 0.4795], ["N", 0.3333, 1.0, 0.4795], ["N", 0.1667, 0.1667, 0.4795], ["N", 0.3333, 0.5, 0.4795], ["N", 0.5, 0.8333, 0.4795], ["N", 0.5, 0.3333, 0.4795], ["N", 0.6667, 0.6667, 0.4795], ["N", 0.8333, 1.0, 0.4795], ["N", 0.6667, 0.1667, 0.4795], ["N", 0.8333, 0.5, 0.4795], ["N", 0.0, 0.8333, 0.4795], ["N", 1.0, 0.3333, 0.4795], ["Ga", 0.1667, 0.6667, 0.4373], ["Ga", 0.3333, 1.0, 0.4373], ["Ga", 0.1667, 0.1667, 0.4373], ["Ga", 0.3333, 0.5, 0.4373], ["Ga", 0.5, 0.8333, 0.4373], ["Ga", 0.5, 0.3333, 0.4373], ["Ga", 0.6667, 0.6667, 0.4373], ["Ga", 0.8333, 1.0, 0.4373], ["Ga", 0.6667, 0.1667, 0.4373], ["Ga", 0.8333, 0.5, 0.4373], ["Ga", 0.0, 0.8333, 0.4373], ["Ga", 1.0, 0.3333, 0.4373], ["N", 0.0, 0.5, 0.4234], ["N", 0.1667, 0.8333, 0.4234], ["N", 0.0, 0.0, 0.4234], ["N", 0.1667, 0.3333, 0.4234], ["N", 0.3333, 0.6667, 0.4234], ["N", 0.3333, 0.1667, 0.4234], ["N", 0.5, 0.5, 0.4234], ["N", 0.6667, 0.8333, 0.4234], ["N", 0.5, 0.0, 0.4234], ["N", 0.6667, 0.3333, 0.4234], ["N", 0.8333, 0.6667, 0.4234], ["N", 0.8333, 0.1667, 0.4234], ["Ga", 0.0, 0.5, 0.3812], ["Ga", 0.1667, 0.8333, 0.3812], ["Ga", 0.0, 0.0, 0.3812], ["Ga", 0.1667, 0.3333, 0.3812], ["Ga", 0.3333, 0.6667, 0.3812], ["Ga", 0.3333, 0.1667, 0.3812], ["Ga", 0.5, 0.5, 0.3812], ["Ga", 0.6667, 0.8333, 0.3812], ["Ga", 0.5, 0.0, 0.3812], ["Ga", 0.6667, 0.3333, 0.3812], ["Ga", 0.8333, 0.6667, 0.3812], ["Ga", 0.8333, 0.1667, 0.3812], ["N", 0.1667, 0.6667, 0.3674], ["N", 0.3333, 1.0, 0.3674], ["N", 0.1667, 0.1667, 0.3674], ["N", 0.3333, 0.5, 0.3674], ["N", 0.5, 0.8333, 0.3674], ["N", 0.5, 0.3333, 0.3674], ["N", 0.6667, 0.6667, 0.3674], ["N", 0.8333, 1.0, 0.3674], ["N", 0.6667, 0.1667, 0.3674], ["N", 0.8333, 0.5, 0.3674], ["N", 0.0, 0.8333, 0.3674], ["N", 1.0, 0.3333, 0.3674], ["H", 0.3333, 1.0, 0.3454], ["H", 0.1667, 0.1667, 0.3454], ["H", 0.3333, 0.5, 0.3454], ["H", 0.5, 0.8333, 0.3454], ["H", 0.6667, 0.6667, 0.3454], ["H", 0.6667, 0.1667, 0.3454], ["H", 0.8333, 0.5, 0.3454], ["H", 0.0, 0.8333, 0.3454], ["H", 1.0, 0.3333, 0.3454], ["Ga", 0.0004, 0.4996, 0.0024], ["Ga", 0.1728, 0.8367, 0.9995], ["Ga", 0.0029, 0.0035, 0.002], ["Ga", 0.1645, 0.3332, 0.9989], ["Ga", 0.3316, 0.6633, 0.997], ["Ga", 0.3385, 0.1726, 0.0008], ["Ga", 0.4974, 0.4986, 0.9983], ["Ga", 0.6628, 0.8377, 0.9989], ["Ga", 0.5013, 0.0079, 0.0007], ["Ga", 0.6715, 0.3424, 0.0003], ["Ga", 0.84, 0.6755, 0.0028], ["Ga", 0.8305, 0.1646, 0.9992], ["N", 0.1692, 0.6676, 0.0133], ["N", 0.3351, 0.0046, 0.0144], ["N", 0.1702, 0.1707, 0.0138], ["N", 0.331, 0.4983, 0.0133], ["N", 0.4943, 0.8344, 0.013], ["N", 0.5045, 0.34, 0.0146], ["N", 0.6658, 0.6701, 0.0119], ["N", 0.8317, 0.9988, 0.0141], ["N", 0.6707, 0.1736, 0.0141], ["N", 0.8361, 0.5066, 0.0152], ["N", 0.0085, 0.8402, 0.015], ["N", 0.9978, 0.3304, 0.0139], ["Ga", 0.1681, 0.6673, 0.0555], ["Ga", 0.3336, 0.0006, 0.0561], ["Ga", 0.1678, 0.1679, 0.0559], ["Ga", 0.3329, 0.4997, 0.0552], ["Ga", 0.4985, 0.8329, 0.0553], ["Ga", 0.5009, 0.3348, 0.0561], ["Ga", 0.6655, 0.6669, 0.0552], ["Ga", 0.8325, 0.9996, 0.056], ["Ga", 0.6678, 0.1679, 0.0559], ["Ga", 0.8332, 0.5002, 0.0567], ["Ga", 0.0021, 0.8346, 0.0566], ["Ga", 0.9997, 0.3321, 0.0559], ["N", 0.0, 0.5, 0.0698], ["N", 0.1667, 0.8333, 0.0698], ["N", 0.0, 0.0, 0.0698], ["N", 0.1667, 0.3333, 0.0698], ["N", 0.3333, 0.6667, 0.0698], ["N", 0.3333, 0.1667, 0.0698], ["N", 0.5, 0.5, 0.0698], ["N", 0.6667, 0.8333, 0.0698], ["N", 0.5, 0.0, 0.0698], ["N", 0.6667, 0.3333, 0.0698], ["N", 0.8333, 0.6667, 0.0698], ["N", 0.8333, 0.1667, 0.0698], ["Ga", 0.0, 0.5, 0.1121], ["Ga", 0.1667, 0.8333, 0.1121], ["Ga", 0.0, 0.0, 0.1121], ["Ga", 0.1667, 0.3333, 0.1121], ["Ga", 0.3333, 0.6667, 0.1121], ["Ga", 0.3333, 0.1667, 0.1121], ["Ga", 0.5, 0.5, 0.1121], ["Ga", 0.6667, 0.8333, 0.1121], ["Ga", 0.5, 0.0, 0.1121], ["Ga", 0.6667, 0.3333, 0.1121], ["Ga", 0.8333, 0.6667, 0.1121], ["Ga", 0.8333, 0.1667, 0.1121], ["N", 0.1667, 0.6667, 0.1259], ["N", 0.3333, 1.0, 0.1259], ["N", 0.1667, 0.1667, 0.1259], ["N", 0.3333, 0.5, 0.1259], ["N", 0.5, 0.8333, 0.1259], ["N", 0.5, 0.3333, 0.1259], ["N", 0.6667, 0.6667, 0.1259], ["N", 0.8333, 1.0, 0.1259], ["N", 0.6667, 0.1667, 0.1259], ["N", 0.8333, 0.5, 0.1259], ["N", 0.0, 0.8333, 0.1259], ["N", 1.0, 0.3333, 0.1259], ["Ga", 0.1667, 0.6667, 0.1681], ["Ga", 0.3333, 1.0, 0.1681], ["Ga", 0.1667, 0.1667, 0.1681], ["Ga", 0.3333, 0.5, 0.1681], ["Ga", 0.5, 0.8333, 0.1681], ["Ga", 0.5, 0.3333, 0.1681], ["Ga", 0.6667, 0.6667, 0.1681], ["Ga", 0.8333, 1.0, 0.1681], ["Ga", 0.6667, 0.1667, 0.1681], ["Ga", 0.8333, 0.5, 0.1681], ["Ga", 0.0, 0.8333, 0.1681], ["Ga", 1.0, 0.3333, 0.1681], ["N", 0.0, 0.5, 0.1819], ["N", 0.1667, 0.8333, 0.1819], ["N", 0.0, 0.0, 0.1819], ["N", 0.1667, 0.3333, 0.1819], ["N", 0.3333, 0.6667, 0.1819], ["N", 0.3333, 0.1667, 0.1819], ["N", 0.5, 0.5, 0.1819], ["N", 0.6667, 0.8333, 0.1819], ["N", 0.5, 0.0, 0.1819], ["N", 0.6667, 0.3333, 0.1819], ["N", 0.8333, 0.6667, 0.1819], ["N", 0.8333, 0.1667, 0.1819], ["Ga", 0.0, 0.5, 0.2241], ["Ga", 0.1667, 0.8333, 0.2241], ["Ga", 0.0, 0.0, 0.2241], ["Ga", 0.1667, 0.3333, 0.2241], ["Ga", 0.3333, 0.6667, 0.2241], ["Ga", 0.3333, 0.1667, 0.2241], ["Ga", 0.5, 0.5, 0.2241], ["Ga", 0.6667, 0.8333, 0.2241], ["Ga", 0.5, 0.0, 0.2241], ["Ga", 0.6667, 0.3333, 0.2241], ["Ga", 0.8333, 0.6667, 0.2241], ["Ga", 0.8333, 0.1667, 0.2241], ["N", 0.1667, 0.6667, 0.238], ["N", 0.3333, 1.0, 0.238], ["N", 0.1667, 0.1667, 0.238], ["N", 0.3333, 0.5, 0.238], ["N", 0.5, 0.8333, 0.238], ["N", 0.5, 0.3333, 0.238], ["N", 0.6667, 0.6667, 0.238], ["N", 0.8333, 1.0, 0.238], ["N", 0.6667, 0.1667, 0.238], ["N", 0.8333, 0.5, 0.238], ["N", 0.0, 0.8333, 0.238], ["N", 1.0, 0.3333, 0.238], ["H", 0.3333, 1.0, 0.26], ["H", 0.1667, 0.1667, 0.26], ["H", 0.3333, 0.5, 0.26], ["H", 0.5, 0.8333, 0.26], ["H", 0.6667, 0.6667, 0.26], ["H", 0.6667, 0.1667, 0.26], ["H", 0.8333, 0.5, 0.26], ["H", 0.0, 0.8333, 0.26], ["H", 1.0, 0.3333, 0.26], ["O", 0.179, 0.3533, 0.6447], ["Ta", 0.4103, 0.3081, 0.7267], ["O", 0.3927, 0.8758, 0.6919], ["O", 0.7073, 0.8861, 0.646], ["O", 0.8897, 0.7062, 0.9635], ["O", 0.421, 0.3144, 0.8521], ["O", 0.7473, 0.6589, 0.6455], ["Ta", 0.5202, 0.2245, 0.9368], ["O", 0.824, 0.5391, 0.6795], ["Ta", 0.0173, 0.3513, 0.6726], ["O", 0.8805, 0.8257, 0.8602], ["O", 0.6271, 0.8546, 0.9603], ["Ta", 0.5953, 0.9655, 0.9344], ["O", 0.1978, 0.9511, 0.6864], ["O", 0.4704, 0.4885, 0.9589], ["O", 0.9367, 0.1529, 0.7998], ["O", 0.3676, 0.0681, 0.915], ["Ta", 0.8876, 0.5517, 0.9398], ["O", 0.3655, 0.1253, 0.7255], ["Ta", 0.6111, 0.9661, 0.8566], ["O", 0.3064, 0.1375, 0.641], ["O", 0.3493, 0.8167, 0.7981], ["O", 0.9284, 0.7327, 0.7166], ["Al", 0.0493, 0.924, 0.8436], ["O", 0.1305, 0.3136, 0.8488], ["Ta", 0.9819, 0.1528, 0.9376], ["O", 0.9713, 0.4826, 0.9634], ["O", 0.5566, 0.6777, 0.9122], ["O", 0.978, 0.4442, 0.643], ["O", 0.2296, 0.8088, 0.8794], ["O", 0.2066, 0.4811, 0.6898], ["Al", 0.7695, 0.6819, 0.8355], ["O", 0.4332, 0.9357, 0.7479], ["O", 0.1233, 0.6939, 0.6671], ["O", 0.9007, 0.3784, 0.8134], ["O", 0.3014, 0.1355, 0.7961], ["O", 0.0943, 0.088, 0.7101], ["O", 0.1281, 0.9297, 0.7536], ["O", 0.0021, 0.9565, 0.8083], ["O", 0.3817, 0.2021, 0.9625], ["O", 0.3558, 0.6526, 0.6465], ["Ta", 0.3448, 0.4833, 0.7713], ["Al", 0.9403, 0.8547, 0.9387], ["O", 0.6835, 0.3754, 0.9607], ["O", 0.021, 0.0327, 0.6487], ["O", 0.8719, 0.9312, 0.7562], ["Ta", 0.8031, 0.933, 0.7963], ["O", 0.8545, 0.5978, 0.8256], ["Al", 0.5798, 0.4169, 0.8741], ["O", 0.4646, 0.3767, 0.7652], ["O", 0.7542, 0.1677, 0.8559], ["O", 0.9985, 0.0037, 0.9621], ["O", 0.294, 0.392, 0.7348], ["O", 0.3441, 0.3967, 0.9013], ["Ta", 0.3038, 0.9168, 0.7216], ["Ta", 0.4404, 0.3049, 0.8103], ["O", 0.9649, 0.439, 0.7028], ["O", 0.914, 0.2331, 0.9094], ["Ta", 0.0305, 0.3249, 0.8151], ["Ta", 0.191, 0.1029, 0.6728], ["O", 0.4688, 0.0122, 0.8456], ["Ta", 0.2213, 0.2526, 0.8751], ["O", 0.6969, 0.3646, 0.8611], ["O", 0.1654, 0.8768, 0.8239], ["O", 0.4708, 0.4554, 0.6404], ["O", 0.2107, 0.8488, 0.9609], ["O", 0.103, 0.167, 0.9057], ["O", 0.3371, 0.8804, 0.6319], ["Al", 0.4735, 0.8411, 0.7724], ["O", 0.4611, 0.7837, 0.8487], ["Ta", 0.7374, 0.7713, 0.8942], ["O", 0.8321, 0.8918, 0.6923], ["O", 0.5344, 0.0607, 0.9618], ["O", 0.3219, 0.6189, 0.9585], ["O", 0.9437, 0.1805, 0.6913], ["O", 0.5486, 0.6115, 0.6833], ["O", 0.4304, 0.6678, 0.7624], ["O", 0.1603, 0.727, 0.7257], ["O", 0.0526, 0.6463, 0.9162], ["Al", 0.1522, 0.9668, 0.7916], ["O", 0.8136, 0.6856, 0.9149], ["O", 0.6402, 0.1522, 0.9136], ["O", 0.6495, 0.9333, 0.7801], ["O", 0.6173, 0.3363, 0.8065], ["O", 0.8194, 0.1258, 0.9595], ["Ta", 0.9762, 0.916, 0.7278], ["O", 0.2489, 0.5577, 0.9026], ["Ta", 0.1359, 0.5992, 0.8822], ["Ta", 0.3525, 0.4895, 0.6684], ["O", 0.8749, 0.174, 0.6435], ["O", 0.6572, 0.9299, 0.8941], ["O", 0.7976, 0.4298, 0.9109], ["O", 0.6478, 0.5998, 0.865], ["O", 0.7259, 0.7442, 0.8048], ["Ta", 0.2384, 0.8825, 0.9209], ["O", 0.0826, 0.9003, 0.9163], ["O", 0.6357, 0.3359, 0.644], ["O", 0.1872, 0.6228, 0.8423], ["O", 0.971, 0.4365, 0.872], ["O", 0.1201, 0.2958, 0.9595], ["Ta", 0.6447, 0.4728, 0.6677], ["O", 0.172, 0.0785, 0.8594], ["O", 0.1631, 0.4254, 0.7855], ["O", 0.7427, 0.9495, 0.8348], ["O", 0.416, 0.8541, 0.9232], ["O", 0.3228, 0.3035, 0.6862], ["O", 0.5765, 0.397, 0.7056], ["Al", 0.778, 0.4209, 0.8268], ["Ta", 0.8, 0.2837, 0.8879], ["Ta", 0.3121, 0.8252, 0.8364], ["O", 0.5394, 0.3494, 0.9088], ["Al", 0.867, 0.0368, 0.6664], ["O", 0.8548, 0.9317, 0.9183], ["Ta", 0.0068, 0.6257, 0.6989], ["Al", 0.306, 0.7751, 0.6622], ["O", 0.4056, 0.4593, 0.8083], ["Ta", 0.3908, 0.5449, 0.9301], ["Al", 0.705, 0.7609, 0.6701]]}, "structure_after_r2scan": {"lattice_angstrom": [[9.567, 5.524, 0.0], [-9.567, 5.524, 0.0], [0.0, 0.0, 46.348]], "sites_fractional": [["Ga", 0.9942, 0.4938, 0.6058], ["Ga", 0.1841, 0.838, 0.6053], ["Ga", 0.0069, 0.0066, 0.6077], ["Ga", 0.1649, 0.3363, 0.6048], ["Ga", 0.3375, 0.6657, 0.606], ["Ga", 0.3337, 0.1675, 0.6049], ["Ga", 0.497, 0.4963, 0.6028], ["Ga", 0.6728, 0.8417, 0.6063], ["Ga", 0.4822, 0.988, 0.6044], ["Ga", 0.6635, 0.3298, 0.6049], ["Ga", 0.8251, 0.6675, 0.607], ["Ga", 0.8373, 0.1685, 0.6053], ["N", 0.1653, 0.6611, 0.5927], ["N", 0.3321, 0.0065, 0.5881], ["N", 0.1675, 0.1702, 0.5921], ["N", 0.3322, 0.5002, 0.5907], ["N", 0.5034, 0.8326, 0.5918], ["N", 0.4992, 0.3306, 0.5902], ["N", 0.6634, 0.6702, 0.5912], ["N", 0.8402, 0.0012, 0.5916], ["N", 0.6612, 0.1592, 0.5937], ["N", 0.8297, 0.5026, 0.5927], ["N", 0.0046, 0.8335, 0.5961], ["N", 0.9996, 0.3332, 0.5899], ["Ga", 0.1663, 0.6652, 0.55], ["Ga", 0.3334, 0.0013, 0.5477], ["Ga", 0.1667, 0.1671, 0.5498], ["Ga", 0.3327, 0.5001, 0.549], ["Ga", 0.5009, 0.8329, 0.5495], ["Ga", 0.4994, 0.3321, 0.5488], ["Ga", 0.6663, 0.6677, 0.5493], ["Ga", 0.8346, 0.0001, 0.5497], ["Ga", 0.6658, 0.1653, 0.5501], ["Ga", 0.8331, 0.5008, 0.55], ["Ga", 0.0009, 0.8337, 0.5508], ["Ga", 0.0003, 0.3333, 0.5489], ["N", 0.0, 0.5, 0.5355], ["N", 0.1667, 0.8333, 0.5355], ["N", 0.0, 0.0, 0.5355], ["N", 0.1667, 0.3333, 0.5355], ["N", 0.3333, 0.6667, 0.5355], ["N", 0.3333, 0.1667, 0.5355], ["N", 0.5, 0.5, 0.5355], ["N", 0.6667, 0.8333, 0.5355], ["N", 0.5, 0.0, 0.5355], ["N", 0.6667, 0.3333, 0.5355], ["N", 0.8333, 0.6667, 0.5355], ["N", 0.8333, 0.1667, 0.5355], ["Ga", 0.0, 0.5, 0.4933], ["Ga", 0.1667, 0.8333, 0.4933], ["Ga", 0.0, 0.0, 0.4933], ["Ga", 0.1667, 0.3333, 0.4933], ["Ga", 0.3333, 0.6667, 0.4933], ["Ga", 0.3333, 0.1667, 0.4933], ["Ga", 0.5, 0.5, 0.4933], ["Ga", 0.6667, 0.8333, 0.4933], ["Ga", 0.5, 0.0, 0.4933], ["Ga", 0.6667, 0.3333, 0.4933], ["Ga", 0.8333, 0.6667, 0.4933], ["Ga", 0.8333, 0.1667, 0.4933], ["N", 0.1667, 0.6667, 0.4795], ["N", 0.3333, 1.0, 0.4795], ["N", 0.1667, 0.1667, 0.4795], ["N", 0.3333, 0.5, 0.4795], ["N", 0.5, 0.8333, 0.4795], ["N", 0.5, 0.3333, 0.4795], ["N", 0.6667, 0.6667, 0.4795], ["N", 0.8333, 1.0, 0.4795], ["N", 0.6667, 0.1667, 0.4795], ["N", 0.8333, 0.5, 0.4795], ["N", 0.0, 0.8333, 0.4795], ["N", 1.0, 0.3333, 0.4795], ["Ga", 0.1667, 0.6667, 0.4373], ["Ga", 0.3333, 1.0, 0.4373], ["Ga", 0.1667, 0.1667, 0.4373], ["Ga", 0.3333, 0.5, 0.4373], ["Ga", 0.5, 0.8333, 0.4373], ["Ga", 0.5, 0.3333, 0.4373], ["Ga", 0.6667, 0.6667, 0.4373], ["Ga", 0.8333, 1.0, 0.4373], ["Ga", 0.6667, 0.1667, 0.4373], ["Ga", 0.8333, 0.5, 0.4373], ["Ga", 0.0, 0.8333, 0.4373], ["Ga", 1.0, 0.3333, 0.4373], ["N", 0.0, 0.5, 0.4234], ["N", 0.1667, 0.8333, 0.4234], ["N", 0.0, 0.0, 0.4234], ["N", 0.1667, 0.3333, 0.4234], ["N", 0.3333, 0.6667, 0.4234], ["N", 0.3333, 0.1667, 0.4234], ["N", 0.5, 0.5, 0.4234], ["N", 0.6667, 0.8333, 0.4234], ["N", 0.5, 0.0, 0.4234], ["N", 0.6667, 0.3333, 0.4234], ["N", 0.8333, 0.6667, 0.4234], ["N", 0.8333, 0.1667, 0.4234], ["Ga", 0.0, 0.5, 0.3812], ["Ga", 0.1667, 0.8333, 0.3812], ["Ga", 0.0, 0.0, 0.3812], ["Ga", 0.1667, 0.3333, 0.3812], ["Ga", 0.3333, 0.6667, 0.3812], ["Ga", 0.3333, 0.1667, 0.3812], ["Ga", 0.5, 0.5, 0.3812], ["Ga", 0.6667, 0.8333, 0.3812], ["Ga", 0.5, 0.0, 0.3812], ["Ga", 0.6667, 0.3333, 0.3812], ["Ga", 0.8333, 0.6667, 0.3812], ["Ga", 0.8333, 0.1667, 0.3812], ["N", 0.1667, 0.6667, 0.3674], ["N", 0.3333, 1.0, 0.3674], ["N", 0.1667, 0.1667, 0.3674], ["N", 0.3333, 0.5, 0.3674], ["N", 0.5, 0.8333, 0.3674], ["N", 0.5, 0.3333, 0.3674], ["N", 0.6667, 0.6667, 0.3674], ["N", 0.8333, 1.0, 0.3674], ["N", 0.6667, 0.1667, 0.3674], ["N", 0.8333, 0.5, 0.3674], ["N", 0.0, 0.8333, 0.3674], ["N", 1.0, 0.3333, 0.3674], ["H", 0.3333, 1.0, 0.3454], ["H", 0.1667, 0.1667, 0.3454], ["H", 0.3333, 0.5, 0.3454], ["H", 0.5, 0.8333, 0.3454], ["H", 0.6667, 0.6667, 0.3454], ["H", 0.6667, 0.1667, 0.3454], ["H", 0.8333, 0.5, 0.3454], ["H", 0.0, 0.8333, 0.3454], ["H", 1.0, 0.3333, 0.3454], ["Ga", 0.9995, 0.4974, 0.0022], ["Ga", 0.1724, 0.8336, 0.9995], ["Ga", 0.0014, 0.9998, 0.0016], ["Ga", 0.1635, 0.3299, 0.9985], ["Ga", 0.3307, 0.6592, 0.9969], ["Ga", 0.3382, 0.1696, 0.0007], ["Ga", 0.4964, 0.4957, 0.9985], ["Ga", 0.6621, 0.8354, 0.9989], ["Ga", 0.5008, 0.0045, 0.0004], ["Ga", 0.6699, 0.3389, 0.0002], ["Ga", 0.8389, 0.6721, 0.0025], ["Ga", 0.8308, 0.1626, 0.9993], ["N", 0.1688, 0.6647, 0.0132], ["N", 0.3348, 0.0016, 0.0143], ["N", 0.1692, 0.1675, 0.0134], ["N", 0.3301, 0.4948, 0.0133], ["N", 0.4935, 0.8315, 0.0128], ["N", 0.5038, 0.3372, 0.0146], ["N", 0.6653, 0.6678, 0.0119], ["N", 0.8313, 0.9964, 0.0142], ["N", 0.67, 0.1708, 0.0139], ["N", 0.8346, 0.5035, 0.0151], ["N", 0.0075, 0.837, 0.0147], ["N", 0.9982, 0.3287, 0.0137], ["Ga", 0.1681, 0.6669, 0.0555], ["Ga", 0.3336, 0.0003, 0.056], ["Ga", 0.1676, 0.1676, 0.0557], ["Ga", 0.3326, 0.4993, 0.0553], ["Ga", 0.4983, 0.8326, 0.0552], ["Ga", 0.5008, 0.3344, 0.056], ["Ga", 0.6655, 0.6667, 0.0552], ["Ga", 0.8325, 0.9993, 0.0559], ["Ga", 0.6675, 0.1675, 0.0558], ["Ga", 0.833, 0.4999, 0.0566], ["Ga", 0.0019, 0.8343, 0.0564], ["Ga", 0.9999, 0.332, 0.0558], ["N", 0.0, 0.5, 0.0698], ["N", 0.1667, 0.8333, 0.0698], ["N", 0.0, 0.0, 0.0698], ["N", 0.1667, 0.3333, 0.0698], ["N", 0.3333, 0.6667, 0.0698], ["N", 0.3333, 0.1667, 0.0698], ["N", 0.5, 0.5, 0.0698], ["N", 0.6667, 0.8333, 0.0698], ["N", 0.5, 0.0, 0.0698], ["N", 0.6667, 0.3333, 0.0698], ["N", 0.8333, 0.6667, 0.0698], ["N", 0.8333, 0.1667, 0.0698], ["Ga", 0.0, 0.5, 0.1121], ["Ga", 0.1667, 0.8333, 0.1121], ["Ga", 0.0, 0.0, 0.1121], ["Ga", 0.1667, 0.3333, 0.1121], ["Ga", 0.3333, 0.6667, 0.1121], ["Ga", 0.3333, 0.1667, 0.1121], ["Ga", 0.5, 0.5, 0.1121], ["Ga", 0.6667, 0.8333, 0.1121], ["Ga", 0.5, 0.0, 0.1121], ["Ga", 0.6667, 0.3333, 0.1121], ["Ga", 0.8333, 0.6667, 0.1121], ["Ga", 0.8333, 0.1667, 0.1121], ["N", 0.1667, 0.6667, 0.1259], ["N", 0.3333, 1.0, 0.1259], ["N", 0.1667, 0.1667, 0.1259], ["N", 0.3333, 0.5, 0.1259], ["N", 0.5, 0.8333, 0.1259], ["N", 0.5, 0.3333, 0.1259], ["N", 0.6667, 0.6667, 0.1259], ["N", 0.8333, 1.0, 0.1259], ["N", 0.6667, 0.1667, 0.1259], ["N", 0.8333, 0.5, 0.1259], ["N", 0.0, 0.8333, 0.1259], ["N", 1.0, 0.3333, 0.1259], ["Ga", 0.1667, 0.6667, 0.1681], ["Ga", 0.3333, 1.0, 0.1681], ["Ga", 0.1667, 0.1667, 0.1681], ["Ga", 0.3333, 0.5, 0.1681], ["Ga", 0.5, 0.8333, 0.1681], ["Ga", 0.5, 0.3333, 0.1681], ["Ga", 0.6667, 0.6667, 0.1681], ["Ga", 0.8333, 1.0, 0.1681], ["Ga", 0.6667, 0.1667, 0.1681], ["Ga", 0.8333, 0.5, 0.1681], ["Ga", 0.0, 0.8333, 0.1681], ["Ga", 1.0, 0.3333, 0.1681], ["N", 0.0, 0.5, 0.1819], ["N", 0.1667, 0.8333, 0.1819], ["N", 0.0, 0.0, 0.1819], ["N", 0.1667, 0.3333, 0.1819], ["N", 0.3333, 0.6667, 0.1819], ["N", 0.3333, 0.1667, 0.1819], ["N", 0.5, 0.5, 0.1819], ["N", 0.6667, 0.8333, 0.1819], ["N", 0.5, 0.0, 0.1819], ["N", 0.6667, 0.3333, 0.1819], ["N", 0.8333, 0.6667, 0.1819], ["N", 0.8333, 0.1667, 0.1819], ["Ga", 0.0, 0.5, 0.2241], ["Ga", 0.1667, 0.8333, 0.2241], ["Ga", 0.0, 0.0, 0.2241], ["Ga", 0.1667, 0.3333, 0.2241], ["Ga", 0.3333, 0.6667, 0.2241], ["Ga", 0.3333, 0.1667, 0.2241], ["Ga", 0.5, 0.5, 0.2241], ["Ga", 0.6667, 0.8333, 0.2241], ["Ga", 0.5, 0.0, 0.2241], ["Ga", 0.6667, 0.3333, 0.2241], ["Ga", 0.8333, 0.6667, 0.2241], ["Ga", 0.8333, 0.1667, 0.2241], ["N", 0.1667, 0.6667, 0.238], ["N", 0.3333, 1.0, 0.238], ["N", 0.1667, 0.1667, 0.238], ["N", 0.3333, 0.5, 0.238], ["N", 0.5, 0.8333, 0.238], ["N", 0.5, 0.3333, 0.238], ["N", 0.6667, 0.6667, 0.238], ["N", 0.8333, 1.0, 0.238], ["N", 0.6667, 0.1667, 0.238], ["N", 0.8333, 0.5, 0.238], ["N", 0.0, 0.8333, 0.238], ["N", 1.0, 0.3333, 0.238], ["H", 0.3333, 1.0, 0.26], ["H", 0.1667, 0.1667, 0.26], ["H", 0.3333, 0.5, 0.26], ["H", 0.5, 0.8333, 0.26], ["H", 0.6667, 0.6667, 0.26], ["H", 0.6667, 0.1667, 0.26], ["H", 0.8333, 0.5, 0.26], ["H", 0.0, 0.8333, 0.26], ["H", 1.0, 0.3333, 0.26], ["O", 0.1738, 0.3598, 0.6448], ["Ta", 0.4005, 0.2946, 0.7216], ["O", 0.3769, 0.8712, 0.6916], ["O", 0.7073, 0.8848, 0.6464], ["O", 0.8839, 0.6961, 0.9631], ["O", 0.413, 0.3033, 0.8501], ["O", 0.7424, 0.6557, 0.6446], ["Ta", 0.5172, 0.2127, 0.936], ["O", 0.8217, 0.5461, 0.6792], ["Ta", 0.0088, 0.3465, 0.6715], ["O", 0.8723, 0.8047, 0.8592], ["O", 0.6267, 0.8493, 0.9602], ["Ta", 0.5889, 0.9523, 0.9333], ["O", 0.1275, 0.8953, 0.6902], ["O", 0.4682, 0.4783, 0.9591], ["O", 0.9343, 0.1378, 0.7989], ["O", 0.3609, 0.0552, 0.9153], ["Ta", 0.8773, 0.5373, 0.9393], ["O", 0.3428, 0.1054, 0.7107], ["Ta", 0.6075, 0.951, 0.8554], ["O", 0.2965, 0.1101, 0.6429], ["O", 0.3451, 0.8185, 0.7976], ["O", 0.916, 0.7097, 0.7216], ["Al", 0.0406, 0.908, 0.843], ["O", 0.1265, 0.3, 0.8465], ["Ta", 0.9796, 0.1431, 0.9373], ["O", 0.9674, 0.4777, 0.9635], ["O", 0.5504, 0.6608, 0.9122], ["O", 0.9543, 0.4305, 0.6425], ["O", 0.2247, 0.7946, 0.8796], ["O", 0.1974, 0.4811, 0.6895], ["Al", 0.7591, 0.6636, 0.8342], ["O", 0.4263, 0.9355, 0.748], ["O", 0.1188, 0.6773, 0.6662], ["O", 0.8979, 0.3632, 0.8126], ["O", 0.2912, 0.1091, 0.7991], ["O", 0.0913, 0.0874, 0.7109], ["O", 0.1371, 0.9243, 0.7524], ["O", 0.9943, 0.9374, 0.8073], ["O", 0.3841, 0.194, 0.9626], ["O", 0.3584, 0.6495, 0.6472], ["Ta", 0.3477, 0.4782, 0.768], ["Al", 0.9335, 0.8429, 0.938], ["O", 0.6805, 0.3666, 0.9603], ["O", 0.0209, 0.0294, 0.6497], ["O", 0.8722, 0.9149, 0.7555], ["Ta", 0.7976, 0.9178, 0.7952], ["O", 0.8351, 0.5735, 0.8227], ["Al", 0.5709, 0.3998, 0.8725], ["O", 0.4114, 0.3122, 0.7621], ["O", 0.7469, 0.1525, 0.8544], ["O", 0.9927, 0.993, 0.9616], ["O", 0.35, 0.4405, 0.7271], ["O", 0.3357, 0.3821, 0.9007], ["Ta", 0.2888, 0.9033, 0.7227], ["Ta", 0.4317, 0.2853, 0.8082], ["O", 0.9547, 0.4336, 0.7022], ["O", 0.902, 0.2131, 0.9087], ["Ta", 0.03, 0.3119, 0.8125], ["Ta", 0.1833, 0.0751, 0.6756], ["O", 0.4599, 0.995, 0.8479], ["Ta", 0.2151, 0.2388, 0.8736], ["O", 0.6892, 0.3487, 0.8598], ["O", 0.1521, 0.8544, 0.8243], ["O", 0.465, 0.4504, 0.6413], ["O", 0.2075, 0.8401, 0.9608], ["O", 0.0965, 0.1583, 0.9047], ["O", 0.3359, 0.8735, 0.6322], ["Al", 0.4692, 0.8398, 0.7724], ["O", 0.4599, 0.7705, 0.8456], ["Ta", 0.7296, 0.7535, 0.8935], ["O", 0.8336, 0.8839, 0.6921], ["O", 0.5334, 0.051, 0.9613], ["O", 0.3201, 0.6082, 0.9586], ["O", 0.936, 0.1787, 0.6916], ["O", 0.5489, 0.6088, 0.6835], ["O", 0.423, 0.6647, 0.7638], ["O", 0.1568, 0.7097, 0.7261], ["O", 0.0448, 0.6332, 0.9159], ["Al", 0.145, 0.9448, 0.7913], ["O", 0.8072, 0.6695, 0.9143], ["O", 0.6323, 0.1373, 0.9128], ["O", 0.6467, 0.9259, 0.7792], ["O", 0.6055, 0.3097, 0.8046], ["O", 0.8243, 0.1247, 0.9601], ["Ta", 0.9726, 0.9006, 0.7261], ["O", 0.2408, 0.544, 0.9033], ["Ta", 0.1294, 0.5854, 0.8823], ["Ta", 0.3466, 0.4839, 0.671], ["O", 0.8755, 0.1689, 0.6432], ["O", 0.6474, 0.9113, 0.8929], ["O", 0.791, 0.4119, 0.9105], ["O", 0.6391, 0.583, 0.8642], ["O", 0.7164, 0.7298, 0.8038], ["Ta", 0.2313, 0.8692, 0.9207], ["O", 0.0767, 0.8887, 0.916], ["O", 0.6348, 0.3331, 0.644], ["O", 0.1856, 0.6105, 0.8425], ["O", 0.9646, 0.4226, 0.8716], ["O", 0.1212, 0.288, 0.9588], ["Ta", 0.642, 0.4706, 0.6672], ["O", 0.1619, 0.0621, 0.8594], ["O", 0.1635, 0.4038, 0.7817], ["O", 0.7439, 0.9366, 0.8343], ["O", 0.409, 0.8397, 0.9234], ["O", 0.3062, 0.2915, 0.6839], ["O", 0.5752, 0.3875, 0.7052], ["Al", 0.7671, 0.3983, 0.825], ["Ta", 0.7939, 0.2686, 0.8868], ["Ta", 0.3067, 0.8123, 0.8363], ["O", 0.5328, 0.3353, 0.9076], ["Al", 0.8686, 0.0347, 0.6668], ["O", 0.8456, 0.9153, 0.9177], ["Ta", 0.004, 0.6212, 0.6989], ["Al", 0.3007, 0.7651, 0.6622], ["O", 0.4242, 0.4571, 0.8029], ["Ta", 0.3837, 0.5281, 0.9302], ["Al", 0.7023, 0.7568, 0.6697]]}, "definitions": "The barrier for holes is the channel's valence edge less the insulator's, and that for electrons is the insulator's conduction edge less the channel's. By our own rule, the glass's valence edge passes over one filled level for every 20 anions, which in oxides usually puts it 0.2 to 0.7 eV under the highest, and with nitrogen can put it further. Its conduction edge passes over up to as many empty levels that are spread over fewer than ten atoms.", "run_times": ["r²SCAN and HSE06 on the channel's crystal (4 atoms): 11 s on 16 vCPUs (Intel Xeon).", "melt, quench and vibrations of the glass with PET-MAD, 6 runs (96 atoms): 1,826 to 2,094 s each on 4 vCPUs (AMD EPYC).", "r²SCAN relaxation of the glass in the DFT code, 6 runs (96 atoms): 164 to 780 s each on 16 vCPUs (AMD EPYC).", "levels of the glass in the DFT code, once with HSE06 and twice with dielectric-dependent PBE0, 6 runs (96 atoms): 174 to 640 s each on 16 vCPUs (AMD EPYC, Intel Xeon).", "melt and quench of the insulator on the channel with PET-MAD, 10 runs (286 atoms): 1,157 to 2,018 s each on 16 vCPUs (AMD EPYC).", "r²SCAN relaxation of the stack in the DFT code, 10 runs (376 atoms): 320 to 786 s each on 16 vCPUs (AMD EPYC, Intel Xeon)."]}